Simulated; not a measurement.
{"formula": "Co3OF5", "space_group": "Pmn2_1", "property": "refractive index and optical absorption", "method": {"name": "r²SCAN+U by independent particles, moved to HSE06's gap, without excitons, local fields, phonons or spin–orbit coupling", "program": "dft", "known_error": "We have no test on magnets, and in our tests on 54 other crystals with direct gaps over 1.2 eV, it missed the refractive index measured below the gap by 3% on average."}, "notes": ["In a magnet one shift for all transitions is crude, and those within an ion's own shell, which colour many such crystals, are missing.", "The onsets share the error of HSE06's gap. In our tests on 44 magnetic insulators of 3d metals, HSE06 missed the measured gap, mostly an edge of absorption, by 0.7 eV on average, and was usually too wide.", "Coordinates of k are in the reciprocal axes of the conventional cell.", "The remaining notes are on the crystal's structure and ground state.", "In our tests on five chlorides and bromides, the gap in r²SCAN with a U was up to 1.5 eV too narrow. We have tested no fluoride, whose gap may be several eV too narrow.", "r²SCAN+U can choose the wrong magnetic order, or give one to a crystal that really has none."], "values": {"refractive_index_at_long_wavelengths": 1.81, "electronic_permittivity": 3.28, "refractive_index_at_589_nm": 1.93, "refractive_index_at_589_nm_by_polarisation": {"along a": 1.77, "along b": 2.01, "along c": 2.0}, "birefringence_at_long_wavelengths": 0.152, "birefringence_at_589_nm": 0.244, "abbe_number": null, "onset_of_direct_absorption_at_1_per_μm_eV": 2.68, "onset_above_band_gap_eV": 0.01, "onset_of_direct_absorption_at_10_per_μm_eV": 2.94, "direct_absorption_at_589_nm_per_μm": 0, "efficiency_of_an_ideal_solar_cell_0.5_μm_thick_by_direct_absorption_percent": 8.9}, "structure": {"cell": {"a": 9.417, "b": 4.652, "c": 4.616}, "sites": [["Co", "2a", 0, 0.2114, 0], ["Co", "4b", 0.1604, 0.7502, 0.4606], ["O", "2a", 0, 0.9448, 0.2656], ["F", "2a", 0, 0.5249, 0.6867], ["F", "4b", 0.1652, 0.0518, 0.7717], ["F", "4b", 0.1669, 0.4376, 0.161]], "relaxed_in": "r²SCAN+U (U = 2.3 eV on Co)", "starting_structure": "a calculated one from the Materials Project"}, "ground_state": {"method": "r²SCAN+U", "program": "dft", "energy_above_hull_meV_per_atom": 47, "magnetic_order": "antiferromagnetic", "kind_of_order_is_decided_in_this_method": false}, "notes_on_the_results": {"notes": ["Every transition is moved up by 1.11 eV, which makes the least direct gap 2.68 eV, as in HSE06. That is also its band gap, to within 0.02 eV.", "The transition across r²SCAN+U's least direct gap, at the zone-boundary point k = (0.5, 0, 0.5), is forbidden or nearly so: its Kane energy 2|p|²/m is under 0.01 eV. No transition at that point up to 3.0 eV higher has a mean Kane energy of 1 eV.", "The polarisations' onsets lie close together: their spread, from where one reaches 1 per μm to where all do, is 0.01 eV.", "Up to 10 eV, the mean ε₂, smoothed by 0.1 eV, has 5 peaks, of which the lowest in energy and the most prominent are 3.7 at 3.3 eV, 4.2 at 4.0 eV, 2.1 at 4.9 eV and 1.7 at 8.3 eV.", "The mean index rises by 0.1667 from 656 to 486 nm, for an Abbe number of 5.6, which doesn't count, since the crystal absorbs at or near those wavelengths.", "Sunlight (AM1.5G) offers 4.3 mA/cm² above the band gap of 2.67 eV, of which a film 500 nm thick on a mirror, with no reflection at its front, absorbs 4.1. With only the radiative loss of a perfect absorber with that gap, a film's efficiency would be 8.9%."]}, "run_times": {"this_property": ["HSE06 single point with band energies (18 atoms, 75 k-points, bands at 10 k-points, spin-polarised): 2.3 min on 16 vCPUs (AMD EPYC).", "r²SCAN+U single point with independent-particle optics (18 atoms, 180 k-points, 90-point k-mesh for the optics, 170 bands, k·p interpolation between the k-points, spin-polarised): 71 s on 16 vCPUs (AMD EPYC).", "r²SCAN+U single point with independent-particle optics (18 atoms, 180 k-points, 1 k-point for the optics, 55 empty bands, spin-polarised): 2.4 min on 16 vCPUs (AMD EPYC).", "Together these used 93 vCPU-minutes."]}}